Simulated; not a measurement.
{"formula": "Zr2CoCu", "space_group": "P4/mmm", "property": "orbital make-up of the electronic states", "method": {"name": "r²SCAN, with Löwdin's projections of the states", "program": "our DFT code", "known_error": "In our tests on 61 crystals, our DFT code and VASP agreed within 0.05 eV on a centre and 1 point on a share nine times in ten, but another choice of orbitals often changes a share by 10 to 60% of itself, and typically moves a centre by 0.1 eV, or by 0.3 for an early metal's d and 0.7 for a metal's p."}, "notes": ["Our DFT code projects the states on free atoms' orbitals, made orthogonal by Löwdin's method, and our own script averages over energy, so counts and shares are approximate.", "A shell's centre is the mean energy of the middle 80% of its filled states, over all its element's atoms, and its marks are the means around their 10% and 90% points. Its count includes its share of the bonds, so a formally empty shell has one too.", "Energies are from the Fermi level, and states are counted down to −12 eV, or −17 for Zr 4d. A shell may have gaps between its marks, so its centre is a mean and needn't be a level. Weight in a distant band can pull a mark far out, and the centre too.", "Densities of states are of both spins, and are converged to about 5%, except beside narrow peaks and in dips. Those at the Fermi level are averaged over about 0.1 eV, so beside a steep edge they take in its tail.", "The rest of the states lies in shells that aren't named, such as most elements' outer s, or in no orbital, as between the atoms. Most metals' empty p shells aren't projected on, so their neighbours' counts and shares take in part of that weight.", "The remaining notes are on the crystal's structure and ground state.", "r²SCAN puts the magnetic metals Cr, Fe and Co too low in energy beside many of their compounds, so one that has been made can seem unstable, most of all where that element is among its competing phases.", "r²SCAN can give a metal moments that are too large, or that the real one lacks, and can choose the wrong order."], "values": {"filled_shells": {"Zr 4d": {"electrons_per_atom": 3.2, "centre_eV": -2.2, "lower_mark_eV": -4.3, "upper_mark_eV": -0.3}, "Co 3d": {"electrons_per_atom": 7.7, "centre_eV": -2.57, "lower_mark_eV": -3.9, "upper_mark_eV": -1.4}, "Cu 3d": {"electrons_per_atom": 9.6, "centre_eV": -3.37, "lower_mark_eV": -4.0, "upper_mark_eV": -2.4}}, "states_at_the_fermi_level_per_eV_per_atom": 0.69, "mean_states_per_eV_per_atom_in_ranges_from_the_fermi_level": {"−1.5 to 0 eV": 0.69, "−0.3 to 0 eV": 0.77, "0 to 0.3 eV": 0.62, "0 to 1.5 eV": 0.92}, "shares_at_the_fermi_level_percent": {"Zr 4d": 67, "Co 3d": 9, "Cu 3d": 6, "the rest": 19}, "states_at_the_fermi_level_per_eV_per_atom_of_its_element": {"Zr 4d": 0.92, "Co 3d": 0.24, "Cu 3d": 0.17}}, "structure": {"cell": {"a": 3.231, "c": 6.504}, "sites": [["Zr", "2g", 0, 0, 0.2454], ["Co", "1c", 0.5, 0.5, 0], ["Cu", "1d", 0.5, 0.5, 0.5]], "relaxed_in": "r²SCAN", "starting_structure": "a calculated one from the Alexandria database"}, "ground_state": {"method": "r²SCAN", "program": "our DFT code", "energy_above_hull_meV_per_atom": 39, "magnetic_order": "ferrimagnetic"}, "notes_on_the_results": {"notes": ["Within 1.5 eV of the Fermi level the density of states, per eV and atom and averaged over about 0.1 eV, is highest (1.44) at +1.40 eV. Within 1.5 eV of the Fermi level it is lowest (0.51) at −1.30 eV."]}, "run_times": {"this_property": ["Our DFT code, r²SCAN single point with density of states (4 atoms, 726 k-points, 4,000-point k-mesh for the density of states, spin-polarised): 98 s on 4 vCPUs (Intel Xeon)."]}}